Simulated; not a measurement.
{"formula": "LiInSnSe4", "space_group": "I-4", "property": "spin–orbit splittings at the band edges", "method": {"name": "r²SCAN with spin–orbit coupling", "program": "dft", "known_error": "In our tests on 11 semiconductors with no atom heavier than tellurium, r²SCAN's split-off energies were typically 5% under the measured ones (in Carrier and Wei, arXiv:cond-mat/0403409), while its gaps are usually too narrow, and its spin splittings have had only one test against measurement (Sakano et al., arXiv:1205.3005)."}, "notes": ["The bands, and so the gap, were made self-consistent with spin–orbit coupling, with no atom moved.", "Coordinates of k are in the reciprocal axes of the conventional cell.", "The remaining notes are on the crystal's structure and ground state.", "The gap in r²SCAN+rVV10 is typically 20 to 30% too narrow, by our tests."], "structure": {"cell": {"a": 5.919, "c": 11.111}, "sites": [["Li", "2a", 0, 0, 0], ["In", "2b", 0, 0, 0.5], ["Sn", "2c", 0, 0.5, 0.25], ["Se", "8g", 0.2345, 0.2579, 0.8663]], "relaxed_in": "r²SCAN+rVV10", "starting_structure": "a calculated one, made by putting other elements into a structure from the Materials Project or the Crystallography Open Database and relaxing it with the learned potential PET-OMat"}, "values": {"r²SCAN_gap_without_the_coupling_eV": 1.82, "r²SCAN_gap_with_the_coupling_eV": 1.73, "valence_top_at": "near k = (0.01, 0.03, 0)", "conduction_bottom_at": "Γ", "valence_split_off_energy_eV": 0.36, "valence_spin_splitting_meV": 19, "valence_spin_splitting_coefficient_α_eV_Å": 0.25, "conduction_spin_splitting_meV": 0, "conduction_spin_splitting_coefficient_α_eV_Å": 0.07}, "ground_state": {"method": "r²SCAN+rVV10", "program": "dft", "energy_above_hull_meV_per_atom": 30, "magnetic_order": "none"}, "notes_on_the_results": {"notes": ["Without the coupling, the valence edge at Γ has three levels within 96 meV. With it, the second pair of levels there lies 66 meV lower than the first, and the third 400 meV lower. That fits one threefold level which the crystal field has split, with a split-off energy of 360 meV, though the levels' orbitals weren't examined.", "Without the coupling, the conduction edge isn't a threefold level that lies clear of the other bands, so it gets no split-off energy.", "Spins at the valence edge: the band's two branches lie 19 meV apart. The edge lies 0.035 Å⁻¹ from Γ, where time reversal makes them meet, and 3.5 meV higher than the band there. Near Γ they part by 2αk, with a linear coefficient α of 0.25 eV Å across [0 0 1] and next to nothing along it. The spins turn the opposite way to k as k goes round the point, in Dresselhaus's pattern. Their component along any one axis makes up at most 50% of their squared length, with each direction of k weighted by its splitting squared. Rashba's pattern makes up 0% of the spins' squared length, with the same weights.", "Spins at the conduction edge: the band's two branches lie within 1 meV of each other. Near Γ they part by 2αk, with a linear coefficient α of 0.07 eV Å across [0 0 1] and next to nothing along it. The spins turn the opposite way to k as k goes round the point, in Dresselhaus's pattern. Their component along any one axis makes up at most 50% of their squared length, with each direction of k weighted by its splitting squared. Rashba's pattern makes up 0% of the spins' squared length, with the same weights."]}, "run_times": {"this_property": ["r²SCAN single point, 2 runs (7 atoms): 11 s (4×4×4 k-mesh) and 21 s (200 k-points) on 4 vCPUs (Intel Xeon).", "r²SCAN single point with band energies, 2 runs (7 atoms, 4×4×4 k-mesh): 11 s (bands at 3 k-points) and 25 s (bands at 62 k-points) on 4 vCPUs (Intel Xeon).", "r²SCAN+SOC single point with band energies (7 atoms, 4×4×4 k-mesh, with a search for the band edges over many further k-points): 17 s on 16 vCPUs (Intel Xeon).", "Together these used 9.1 vCPU-minutes."]}}